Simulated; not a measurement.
{"formula": "Ba4ScIr3O12", "space_group": "R-3m", "property": "Mössbauer parameters", "of": {"nucleus": "193Ir"}, "method": {"name": "r²SCAN", "program": "dft", "known_error": "These runs use the DFT code's usual PAW data, as the ground state did."}, "notes": ["The hyperfine field rests on the calculated magnetic order, leaves out its orbital and dipolar parts, which can be as large, and isn't given as a value. It has hardly been tested at this nucleus, and may be several times off.", "Spin–orbit coupling is left out, which can move the gradients at and beside Ir. In our tests it moved some heavy elements' by next to nothing, and Bi's in Bi₂Se₃ by over half.", "The gradients are those of the magnetic state, whose order, uneven filling of the orbitals or slight distortion can give a site a gradient or an asymmetry that the structure's symmetry forbids.", "The gradient at Ir depends on how its open d shell is filled, which spin–orbit coupling, left out here, can change. In our tests on four salts of Fe with nearly degenerate d orbitals, the splittings were mostly 1.6 to 3 times too large.", "The remaining notes are on the crystal's structure and ground state.", "Without a U, r²SCAN can turn an insulating oxide or halide with moments into a metal.", "The magnetic orders were compared without spin–orbit coupling, which is strong on Ir, and can change which is lowest.", "r²SCAN can give a metal moments that are too large, or that the real one lacks, and can choose the wrong order."], "caution": "The crystal's structure or ground state is in some doubt; see the notes after the results.", "structure": {"cell": {"a": 5.798, "c": 28.837}, "sites": [["Ba", "6c", 0, 0, 0.1265], ["Ba", "6c", 0, 0, 0.2889], ["Sc", "3a", 0, 0, 0], ["Ir", "3b", 0, 0, 0.5], ["Ir", "6c", 0, 0, 0.4122], ["O", "18h", 0.1579, 0.8421, 0.4566], ["O", "18h", 0.1621, 0.8379, 0.6256]], "relaxed_in": "r²SCAN", "starting_structure": "a guess, made by putting other elements into another crystal's structure, and relaxing or resizing it with learned potentials"}, "values": {"sites": {"Ir1": {"isomer_shift_mm_per_s": -0.75, "quadrupole_splitting_mm_per_s": 4.37, "Vzz_1e21_V_per_m2": 28.3, "asymmetry": 0, "Vzz_axis": "along c", "contact_hyperfine_field_T": null}, "Ir2": {"isomer_shift_mm_per_s": -0.51, "quadrupole_splitting_mm_per_s": 1.72, "Vzz_1e21_V_per_m2": 11.1, "asymmetry": 0, "Vzz_axis": "along c", "contact_hyperfine_field_T": null}}, "mean_isomer_shift_mm_per_s": -0.59}, "ground_state": {"method": "r²SCAN", "program": "dft", "energy_above_hull_meV_per_atom": 0, "magnetic_order": "antiferromagnetic"}, "notes_on_the_results": {"notes": ["The parameters are for atoms at rest. Velocities are for the γ ray of 73 keV. The splitting has the sign of eQVzz, for the ground level's tabulated quadrupole moment Q of +751 mb (Stone, IAEA, INDC(NDS)-0833, 2021). A site's number counts its element's sites in the structure's order.", "At Ir1 the calculation gives a contact hyperfine field of zero.", "At Ir2 the calculation gives a contact hyperfine field of size 28.3 T.", "By Löwdin's projections in the DFT code, Ir1's d orbitals hold 7.09 electrons, and dxy + dx²−y² − (dxz + dyz)/2 − dz² is +0.46, with z along the axis of Vzz; Ir2's d orbitals hold 6.95 electrons, and dxy + dx²−y² − (dxz + dyz)/2 − dz² is +0.15, with z along the axis of Vzz. These counts move charge from anions to cations, so they compare only between sites with like neighbours, and to about 0.03 electron. A positive imbalance makes Vzz more positive, but uneven p orbitals, which aren't counted, often outweigh it.", "The isomer shift is against Ir metal, from the density at the nucleus by a straight line that is fitted to the measured shifts of 7 sites. So few sites make the known error itself unsure, and five of them are complex ions, which we calculated in salts of our own choice.", "The remaining notes are on the crystal's structure and ground state.", "The Ir ions lie on a symmetry axis and, by a rough count from the net moment, may have their d level partly filled. Uniform strains that split it led to no clearly lower state, but no run started from a Jahn–Teller distortion that alternates from ion to ion. So r²SCAN could have missed a gap that needs such a distortion, or an order of the orbitals or charges."]}, "run_times": {"this_property": ["r²SCAN single point with electric field gradients (40 atoms, 196 k-points, spin-polarised): 67 s on 16 vCPUs (Intel Xeon).", "r²SCAN single point with electric field gradients on a coarser k-mesh as a check (40 atoms, 98 k-points, spin-polarised): 4.7 min on 4 vCPUs (Intel Xeon).", "r²SCAN single point (40 atoms, 196 k-points, spin-polarised): 1.7 min on 16 vCPUs (AMD EPYC).", "Together these used 63 vCPU-minutes."]}}